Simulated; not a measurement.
{"formula": "Ta2NbMo5", "space_group": "I4/mmm", "property": "Bader charges", "method": {"name": "r²SCAN, with Bader's analysis of the density", "program": "our DFT code", "known_error": "In our tests on over 100 crystals, our DFT code's and VASP's mean charges of an element differed by 0.01 e in the median, and by about 0.3 e at most, in perchlorates, where our DFT code's match a calculation with all the electrons."}, "notes": ["Sites are numbered by element in the order of the structure's list, and are given only where an element's atoms differ by 0.05 e or more.", "A Bader charge is not an oxidation state: in a salt it's usually smaller, and in an alloy it also counts how the atoms share the space.", "Our own script averages the atoms' charges, and gives any maximum of the density on a bond between two like atoms of a non-metal or metalloid to those atoms.", "Electrons between the atoms, as in an electride, count as an atom's unless the density has a maximum there.", "The values leave out spin–orbit coupling."], "values": {"mean_charges_e": {"Ta": 0.57, "Nb": 0.65, "Mo": -0.36}, "charges_of_unlike_sites_e": {"Mo1": -0.09, "Mo2": -0.43}, "mean_basin_volumes_Å3": {"Ta": 15.4, "Nb": 14.4, "Mo": 17.2}}, "structure": {"cell": {"a": 4.527, "c": 12.791}, "sites": [["Ta", "4e", 0, 0, 0.2495], ["Nb", "2a", 0, 0, 0], ["Mo", "2b", 0, 0, 0.5], ["Mo", "8g", 0, 0.5, 0.1234]], "relaxed_in": "r²SCAN", "starting_structure": "a calculated one from the Alexandria database"}, "ground_state": {"method": "r²SCAN", "program": "our DFT code", "energy_above_hull_meV_per_atom": 16, "magnetic_order": "none"}, "run_times": {"this_property": ["Our DFT code, r²SCAN single point with Bader charges (8 atoms, 800 k-points): 41 s on 4 vCPUs (AMD EPYC)."]}}